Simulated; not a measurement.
{"material": "Ru₂B₃ on AlGaAs₂(001)", "family": "metallic compounds on III–V and II–VI semiconductors", "design": {"semiconductor": "AlGaAs2", "face": "(001)", "contact": "Ru2B3"}, "name": "Ru₂B₃ on AlGaAs₂(001)", "semiconductor": "AlGaAs2", "semiconductor_face": "(001)", "contact": "Ru2B3", "contact_structure": "relaxed from COD 1510952", "contact_space_group": "P6_3/mmc", "spin": "none, so any magnetic order is left out", "terminating_element": null, "segregated_element": null, "method": "Periodic cells of alternating semiconductor and contact, each with two interfaces and its own orientation of the contact, which takes the strain. The learned potential PET-MAD chose each cell's endings and arrangement. Our DFT code then relaxed all but the semiconductor's middle in r²SCAN (PAW, 480 eV). A barrier joins r²SCAN's Fermi level to the bulk's HSE06 band edges through the electrostatic potential in that middle, with spin–orbit coupling in the valence edge. It and the interface energy are means of the cell's two interfaces. The interface energy is against the bulk semiconductor and the strained contact, whose strain energy is the learned potential's, at the chemical potentials given, which are in the middle of any range that is left free, and against the pure element for any added atoms. That with no reservoir has each cell at the potentials that favour it least, of those that the two crystals allow with the difference between the two mixed elements held as given. A relaxation has settled once its forces are under 0.12 eV/Å and the next step promises under 0.03 eV, or once they are under 0.35 eV/Å and two steps have gained under 0.03 eV.", "check_against_measurements": {"summary": "This method failed its comparison with measurements on such contacts. Against 47 published barriers of cleanly laid contacts on III–V crystals, nearly all pure metals and two on an antimony-covered face, it was 0.30 eV off (root mean square), and 0.19 eV too low on average. The difference between two contacts on one crystal was 0.22 eV off, which is worse than the 0.17 eV of predicting none, though the difference between two semiconductors under one metal did beat that. These compounds, the ordered alloys and interface energies are unchecked. So these values are this method's, and aren't known to be a real contact's.", "properties": {}}, "notes": ["arsenic's chemical potential is against its layers as r²SCAN relaxed them, which lie much further apart than in grey arsenic", "every interface is clean and at 0 K; the search lets the outer 3 to 4 Å of each crystal mix, which for a reactive metal can take up most or all of the contact, as that may be only 11 Å thick", "the search is short and can miss the lowest arrangement, and the barriers have no image lowering or band bending", "the k-mesh is shifted to leave out the zone's centre, so states at a band's very edge aren't sampled; a negative barrier means that the Fermi level lies in the band, and its size is rough", "VASP supplied the band edges' small steps from the k-mesh to the true extrema, and the spin–orbit shift", "the two mixed elements' chemical potentials differ as the energies of formation of AlAs and GaAs do, or as nearly as the contact allows", "AlGaAs₂ is an ordered crystal, which stands for the alloy with equal parts", "a parent compound's calculated gap is 0.2 to 0.4 eV too narrow, so this crystal's is probably narrower than the real alloy's"], "caution": "Some of these results are doubtful; see the notes after them.", "electron_barrier_eV": 0.82, "hole_barrier_eV": 0.92, "hse06_band_gap_eV": 1.74, "interface_energy_J_per_m2": 1.32, "interface_energy_with_no_reservoir_J_per_m2": 1.9, "values_are": "means over the cells", "cells_without_a_result": 0, "barrier_standard_error_eV": 0.08, "barrier_standard_error_is": "from the 0.14 eV by which such a contact's cells usually scatter", "chemical_potentials_against_the_elements_eV": {"Al": -0.79, "Ga": -0.45, "As": -0.45, "Ru": -0.45, "B": -0.3}, "cells": [{"contact_face": "(0001)", "contact_strains_percent": [1.2, -6.9], "area_angstrom2": 96.7, "formula": "Al25As54B112Ga25Ru84", "electron_barrier_eV": 0.76, "hole_barrier_eV": 0.98, "interface_energy_J_per_m2": 1.35, "rough_electron_barriers_at_the_semiconductors_upper_and_lower_faces_from_the_field_in_its_middle_eV": [0.67, 0.86], "k_mesh": [6, 2, 1], "largest_force_eV_per_angstrom": 0.095, "relaxation_settled": true, "thickest_mixed_layer_angstrom": 0.0, "contact_atoms": 196, "contact_atoms_over_3.6_angstrom_from_the_semiconductors": 161, "structure_from_the_learned_potential": {"lattice_angstrom": [[4.015, 4.015, 0.0], [-12.044, 12.044, 0.0], [-7.364, 4.524, 43.371]], "species": ["B", "B", "B", "B", "B", "B", "B", "B", "B", "B", "B", "B", "B", "B", "B", "B", "B", "B", "B", "B", "B", "B", "B", "B", "B", "B", "B", "B", "Ru", "Ru", "Ru", "Ru", "Ru", "Ru", "Ru", "Ru", "Ru", "Ru", "Ru", "Ru", "Ru", "Ru", "Ga", "As", "As", "As", "As", "As", "As", "Al", "Al", "Al", "Al", "Al", "Al", "As", "As", "As", "As", "As", "As", "Ga", "Ga", "Ga", "Ga", "Ga", "Ga", "As", "As", "As", "As", "As", "As", "Al", "Al", "Al", "Al", "Al", "Al", "As", "As", "As", "As", "As", "As", "Ga", "Ga", "Ga", "Ga", "Ga", "Ga", "As", "As", "As", "As", "As", "As", "Al", "Al", "Al", "Al", "Al", "Al", "As", "As", "As", "As", "As", "As", "Ga", "Ga", "Ga", "Ga", "Ga", "Ga", "As", "As", "As", "As", "As", "As", "Al", "Al", "Al", "Al", "Al", "Al", "As", "As", "As", "As", "As", "As", "Ga", "Ga", "Ga", "Ga", "Ga", "Al", "As", "As", "As", "Ga", "As", "As", "As", "Ru", "Ru", "Ru", "Ru", "Ru", "Ru", "Ru", "Ru", "Ru", "Ru", "Ru", "Ru", "Ru", "Ru", "B", "B", "B", "B", "B", "B", "B", "B", "B", "B", "B", "B", "B", "B", "B", "B", "B", "B", "B", "B", "B", "B", "B", "B", "B", "B", "B", "B", "Ru", "Ru", "Ru", "Ru", "Ru", "Ru", "Ru", "Ru", "Ru", "Ru", "Ru", "Ru", "Ru", "Ru", "B", "B", "B", "B", "B", "B", "B", "B", "B", "B", "B", "B", "B", "B", "Ru", "Ru", "Ru", "Ru", "Ru", "Ru", "Ru", "Ru", "Ru", "Ru", "Ru", "Ru", "Ru", "Ru", "B", "B", "B", "B", "B", "B", "B", "B", "B", "B", "B", "B", "B", "B", "B", "B", "B", "B", "B", "B", "B", "B", "B", "B", "B", "B", "B", "B", "Ru", "Ru", "Ru", "Ru", "Ru", "Ru", "Ru", "Ru", "Ru", "Ru", "Ru", "Ru", "Ru", "Ru", "B", "B", "B", "B", "B", "B", "B", "B", "B", "B", "B", "B", "B", "B", "Ru", "Ru", "Ru", "Ru", "Ru", "Ru", "Ru", "Ru", "Ru", "Ru", "Ru", "Ru", "Ru", "Ru"], "cartesian_positions_angstrom": [[-2.675, 7.764, -15.675], [-5.808, 11.478, -15.644], [-2.103, 4.904, -15.645], [-5.228, 8.634, -15.656], [-3.257, 10.634, -15.648], [-4.686, 5.755, -15.648], [-7.834, 9.5, -15.622], [1.057, 1.183, -15.58], [-0.092, 6.895, -15.616], [-6.404, 14.357, -15.587], [-1.53, 2.018, -15.586], [3.073, 3.163, -15.576], [0.484, 4.032, -15.572], [-8.387, 12.358, -15.569], [-6.812, 8.209, -14.879], [-2.258, 9.368, -14.872], [-3.664, 4.475, -14.854], [-4.228, 7.334, -14.864], [-5.383, 13.069, -14.829], [-1.084, 3.606, -14.822], [-1.673, 6.463, -14.848], [-9.951, 11.93, -14.794], [-0.505, 0.743, -14.79], [-7.38, 11.064, -14.812], [-4.809, 10.196, -14.835], [1.489, 2.748, -14.76], [0.905, 5.61, -14.773], [-7.977, 13.93, -14.748], [-2.633, 7.796, -13.568], [-5.81, 11.506, -13.534], [-2.108, 4.856, -13.535], [-3.234, 10.696, -13.537], [-7.817, 9.442, -13.513], [-5.27, 8.589, -13.534], [-4.696, 5.729, -13.529], [-0.124, 6.941, -13.51], [-10.39, 10.362, -13.476], [-1.536, 2.042, -13.477], [1.07, 1.116, -13.462], [3.043, 3.221, -13.456], [0.459, 4.032, -13.393], [-8.381, 12.3, -13.386], [-4.044, 7.289, -11.574], [-9.981, 12.079, -11.403], [-1.329, 3.953, -11.388], [1.99, 4.009, -11.336], [-6.474, 8.104, -11.334], [-6.589, 12.111, -11.324], [-1.572, 8.034, -11.298], [-6.11, 14.084, -9.966], [-1.809, 5.961, -9.952], [-1.877, 2.005, -9.958], [-6.042, 6.04, -9.959], [-6.225, 10.111, -9.932], [1.998, 2.018, -9.929], [-4.1, 10.035, -8.604], [-3.943, 6.026, -8.605], [-8.063, 14.094, -8.502], [0.132, 6.046, -8.501], [0.046, 1.975, -8.474], [-8.154, 10.027, -8.478], [-4.014, 8.033, -7.146], [-4.052, 12.015, -7.098], [0.045, 4.021, -7.096], [-8.061, 12.059, -7.095], [-3.985, 4.04, -7.093], [-8.029, 16.056, -7.043], [-6.047, 12.035, -5.671], [-10.036, 12.047, -5.647], [-2.007, 8.038, -5.698], [-6.024, 8.019, -5.702], [2.012, 4.014, -5.644], [-1.978, 4.027, -5.678], [-6.022, 10.037, -4.256], [-10.037, 10.037, -4.256], [-2.007, 6.022, -4.256], [-6.022, 6.022, -4.256], [2.007, 2.007, -4.256], [-2.007, 2.007, -4.256], [-4.015, 10.037, -2.844], [-8.029, 10.037, -2.844], [0.0, 6.022, -2.844], [-4.015, 6.022, -2.844], [-8.029, 14.051, -2.844], [0.0, 2.007, -2.844], [-8.029, 8.029, -1.422], [-8.029, 12.044, -1.422], [-4.015, 4.015, -1.422], [-4.015, 8.029, -1.422], [0.0, 0.0, -1.422], [0.0, 4.015, -1.422], [-6.022, 12.044, 0.0], [-10.037, 12.044, 0.0], [-2.007, 8.029, 0.0], [-6.022, 8.029, 0.0], [2.007, 4.015, 0.0], [-2.007, 4.015, 0.0], [-6.022, 10.037, 1.411], [-10.037, 10.037, 1.411], [-2.007, 6.022, 1.411], [-6.022, 6.022, 1.411], [2.007, 2.007, 1.411], [-2.007, 2.007, 1.411], [-4.015, 10.037, 2.822], [-8.029, 10.037, 2.822], [0.0, 6.022, 2.822], [-4.015, 6.022, 2.822], [-8.029, 14.051, 2.822], [0.0, 2.007, 2.822], [-8.029, 8.029, 4.245], [-8.029, 12.044, 4.245], [-4.015, 4.015, 4.245], [-4.015, 8.029, 4.245], [0.0, 0.0, 4.245], [0.0, 4.015, 4.245], [-6.029, 12.034, 5.619], [-10.026, 12.037, 5.619], [-2.007, 7.972, 5.757], [-6.007, 8.02, 5.662], [1.994, 4.022, 5.67], [-2.013, 4.069, 5.753], [-10.03, 10.026, 6.977], [-9.985, 14.022, 7.013], [-6.063, 10.05, 7.021], [1.974, 6.032, 7.086], [-5.979, 6.019, 7.084], [-2.017, 6.015, 7.346], [-4.032, 10.249, 8.354], [0.03, 1.781, 8.352], [-7.962, 14.004, 8.411], [-8.086, 10.066, 8.417], [0.113, 5.983, 8.712], [-4.151, 6.041, 8.739], [0.299, 3.725, 9.671], [-4.172, 8.322, 9.707], [-8.021, 12.037, 9.826], [-4.123, 12.145, 9.884], [-11.906, 11.922, 9.888], [-0.006, 6.657, 11.176], [-2.363, 7.628, 11.23], [2.197, 3.539, 11.257], [-6.157, 8.442, 11.25], [-4.671, 5.856, 11.299], [-6.107, 11.846, 11.319], [-9.933, 12.164, 11.346], [-1.331, 3.952, 11.449], [-9.618, 13.885, 13.288], [-6.394, 10.124, 13.297], [-3.256, 6.47, 13.371], [-0.729, 5.487, 13.374], [-2.743, 3.526, 13.379], [-0.162, 2.728, 13.383], [-6.98, 12.946, 13.367], [-1.301, 8.414, 13.4], [1.878, 4.639, 13.392], [-9.043, 11.028, 13.372], [-11.601, 11.88, 13.38], [-5.863, 7.307, 13.396], [-4.424, 12.142, 13.386], [-3.831, 9.237, 13.402], [-8.03, 14.268, 14.661], [-4.859, 10.547, 14.685], [-3.723, 4.836, 14.724], [0.854, 5.944, 14.722], [-0.589, 1.103, 14.706], [-5.448, 13.434, 14.69], [-7.456, 11.4, 14.692], [-2.276, 9.71, 14.724], [-10.043, 12.286, 14.699], [1.422, 3.094, 14.724], [-6.884, 8.56, 14.721], [-4.296, 7.673, 14.735], [-1.69, 6.811, 14.753], [-1.168, 3.936, 14.765], [-9.591, 13.86, 15.475], [-6.433, 10.13, 15.48], [-11.621, 11.844, 15.489], [-3.851, 9.268, 15.503], [-4.434, 12.139, 15.494], [-7.026, 13.004, 15.49], [-9.015, 10.98, 15.492], [-0.13, 2.649, 15.516], [-3.278, 6.396, 15.53], [-2.744, 3.52, 15.535], [-1.266, 8.415, 15.536], [1.87, 4.687, 15.528], [-0.706, 5.53, 15.539], [-5.864, 7.258, 15.532], [-0.594, 1.052, 16.949], [1.413, 3.06, 16.943], [-1.172, 3.916, 16.956], [-3.747, 4.794, 16.969], [0.834, 5.931, 16.969], [-1.738, 6.801, 16.965], [-4.318, 7.664, 16.952], [-6.904, 8.524, 16.939], [-2.315, 9.667, 16.955], [-4.893, 10.528, 16.922], [-7.474, 11.384, 16.927], [-10.059, 12.242, 16.918], [-5.471, 13.391, 16.926], [-8.053, 14.252, 16.924], [-11.595, 11.843, 18.363], [-9.591, 13.851, 18.362], [-0.128, 2.669, 18.38], [-2.714, 3.534, 18.392], [1.878, 4.675, 18.382], [-0.708, 5.539, 18.391], [-3.285, 6.412, 18.393], [-5.865, 7.269, 18.382], [-1.278, 8.417, 18.393], [-3.859, 9.278, 18.38], [-6.434, 10.133, 18.367], [-9.017, 10.989, 18.358], [-4.432, 12.138, 18.367], [-7.011, 12.995, 18.36], [-0.596, 1.057, 19.814], [1.411, 3.064, 19.813], [-1.173, 3.93, 19.825], [-3.754, 4.796, 19.833], [0.835, 5.937, 19.826], [-1.746, 6.803, 19.833], [-4.327, 7.663, 19.83], [-6.906, 8.518, 19.819], [-2.319, 9.67, 19.83], [-4.898, 10.526, 19.816], [-7.478, 11.381, 19.808], [-10.058, 12.239, 19.804], [-5.471, 13.389, 19.808], [-8.051, 14.246, 19.804], [-11.608, 11.845, 21.231], [-9.601, 13.853, 21.231], [-0.14, 2.673, 21.239], [-2.722, 3.538, 21.252], [1.868, 4.681, 21.24], [-0.715, 5.545, 21.252], [-3.294, 6.407, 21.26], [-5.874, 7.265, 21.256], [-1.287, 8.415, 21.26], [-3.866, 9.272, 21.256], [-6.445, 10.127, 21.245], [-9.026, 10.984, 21.232], [-4.438, 12.135, 21.244], [-7.018, 12.992, 21.233], [-0.575, 1.094, 22.014], [1.432, 3.102, 22.014], [-1.151, 3.968, 22.026], [-3.733, 4.831, 22.037], [0.856, 5.975, 22.026], [-1.725, 6.839, 22.037], [-4.305, 7.697, 22.037], [-6.884, 8.552, 22.028], [-2.298, 9.704, 22.037], [-4.876, 10.559, 22.027], [-7.456, 11.414, 22.015], [-10.037, 12.274, 22.008], [-5.449, 13.422, 22.015], [-8.03, 14.281, 22.008], [-11.585, 11.879, 23.431], [-9.578, 13.888, 23.43], [-0.117, 2.711, 23.437], [-2.7, 3.577, 23.455], [1.89, 4.719, 23.44], [-0.692, 5.585, 23.455], [-3.272, 6.445, 23.468], [-5.85, 7.299, 23.467], [-1.264, 8.453, 23.469], [-3.842, 9.307, 23.466], [-6.421, 10.159, 23.455], [-9.002, 11.016, 23.436], [-4.414, 12.166, 23.454], [-6.995, 13.023, 23.437], [-0.58, 1.098, 24.865], [1.43, 3.111, 24.865], [-1.158, 3.975, 24.883], [-3.738, 4.836, 24.907], [0.851, 5.983, 24.886], [-1.732, 6.846, 24.908], [-4.307, 7.696, 24.914], [-6.884, 8.549, 24.905], [-2.298, 9.706, 24.915], [-4.881, 10.554, 24.905], [-7.452, 11.409, 24.882], [-10.038, 12.275, 24.864], [-5.449, 13.418, 24.88], [-8.032, 14.279, 24.864], [-11.586, 11.88, 26.289], [-9.58, 13.895, 26.291], [-0.112, 2.712, 26.291], [-2.697, 3.578, 26.332], [1.892, 4.726, 26.308], [-0.689, 5.588, 26.329], [-3.268, 6.439, 26.356], [-5.847, 7.3, 26.36], [-1.258, 8.451, 26.364], [-3.84, 9.303, 26.356], [-6.421, 10.154, 26.351], [-8.997, 11.02, 26.303], [-4.412, 12.161, 26.339], [-6.998, 13.023, 26.308]]}, "structure_relaxed_in_r2scan": {"lattice_angstrom": [[4.015, 4.015, 0.0], [-12.044, 12.044, 0.0], [-7.374, 4.492, 43.267]], "species": ["B", "B", "B", "B", "B", "B", "B", "B", "B", "B", "B", "B", "B", "B", "B", "B", "B", "B", "B", "B", "B", "B", "B", "B", "B", "B", "B", "B", "Ru", "Ru", "Ru", "Ru", "Ru", "Ru", "Ru", "Ru", "Ru", "Ru", "Ru", "Ru", "Ru", "Ru", "Ga", "As", "As", "As", "As", "As", "As", "Al", "Al", "Al", "Al", "Al", "Al", "As", "As", "As", "As", "As", "As", "Ga", "Ga", "Ga", "Ga", "Ga", "Ga", "As", "As", "As", "As", "As", "As", "Al", "Al", "Al", "Al", "Al", "Al", "As", "As", "As", "As", "As", "As", "Ga", "Ga", "Ga", "Ga", "Ga", "Ga", "As", "As", "As", "As", "As", "As", "Al", "Al", "Al", "Al", "Al", "Al", "As", "As", "As", "As", "As", "As", "Ga", "Ga", "Ga", "Ga", "Ga", "Ga", "As", "As", "As", "As", "As", "As", "Al", "Al", "Al", "Al", "Al", "Al", "As", "As", "As", "As", "As", "As", "Ga", "Ga", "Ga", "Ga", "Ga", "Al", "As", "As", "As", "Ga", "As", "As", "As", "Ru", "Ru", "Ru", "Ru", "Ru", "Ru", "Ru", "Ru", "Ru", "Ru", "Ru", "Ru", "Ru", "Ru", "B", "B", "B", "B", "B", "B", "B", "B", "B", "B", "B", "B", "B", "B", "B", "B", "B", "B", "B", "B", "B", "B", "B", "B", "B", "B", "B", "B", "Ru", "Ru", "Ru", "Ru", "Ru", "Ru", "Ru", "Ru", "Ru", "Ru", "Ru", "Ru", "Ru", "Ru", "B", "B", "B", "B", "B", "B", "B", "B", "B", "B", "B", "B", "B", "B", "Ru", "Ru", "Ru", "Ru", "Ru", "Ru", "Ru", "Ru", "Ru", "Ru", "Ru", "Ru", "Ru", "Ru", "B", "B", "B", "B", "B", "B", "B", "B", "B", "B", "B", "B", "B", "B", "B", "B", "B", "B", "B", "B", "B", "B", "B", "B", "B", "B", "B", "B", "Ru", "Ru", "Ru", "Ru", "Ru", "Ru", "Ru", "Ru", "Ru", "Ru", "Ru", "Ru", "Ru", "Ru", "B", "B", "B", "B", "B", "B", "B", "B", "B", "B", "B", "B", "B", "B", "Ru", "Ru", "Ru", "Ru", "Ru", "Ru", "Ru", "Ru", "Ru", "Ru", "Ru", "Ru", "Ru", "Ru"], "cartesian_positions_angstrom": [[-2.666, 7.795, -15.671], [-5.797, 11.503, -15.636], [-2.094, 4.924, -15.638], [-5.217, 8.656, -15.646], [-3.247, 10.656, -15.642], [-4.675, 5.788, -15.649], [-7.818, 9.518, -15.605], [1.068, 1.199, -15.567], [-0.092, 6.92, -15.599], [-6.393, 14.374, -15.561], [-1.534, 2.042, -15.557], [3.072, 3.191, -15.568], [0.49, 4.055, -15.546], [-8.375, 12.374, -15.545], [-6.789, 8.219, -14.872], [-2.242, 9.4, -14.876], [-3.664, 4.5, -14.858], [-4.212, 7.363, -14.86], [-5.365, 13.095, -14.811], [-1.074, 3.622, -14.801], [-1.67, 6.488, -14.839], [-9.933, 11.939, -14.779], [-0.504, 0.774, -14.781], [-7.364, 11.074, -14.792], [-4.793, 10.222, -14.835], [1.492, 2.763, -14.741], [0.894, 5.646, -14.738], [-7.974, 13.96, -14.734], [-2.62, 7.843, -13.541], [-5.792, 11.526, -13.507], [-2.11, 4.876, -13.525], [-3.212, 10.719, -13.51], [-7.778, 9.425, -13.488], [-5.254, 8.614, -13.502], [-4.689, 5.753, -13.516], [-0.148, 6.996, -13.468], [-10.391, 10.37, -13.436], [-1.542, 2.067, -13.432], [1.084, 1.103, -13.452], [3.046, 3.258, -13.436], [0.475, 4.067, -13.342], [-8.34, 12.325, -13.341], [-4.011, 7.193, -11.567], [-10.01, 12.102, -11.401], [-1.373, 3.961, -11.397], [2.005, 3.967, -11.308], [-6.588, 8.118, -11.404], [-6.614, 12.093, -11.305], [-1.496, 7.99, -11.312], [-6.114, 14.084, -9.982], [-1.858, 5.951, -9.934], [-1.894, 1.991, -9.981], [-5.992, 6.033, -10.036], [-6.234, 10.083, -9.945], [1.993, 1.995, -9.871], [-4.073, 10.008, -8.648], [-3.965, 5.989, -8.559], [-8.048, 14.09, -8.477], [0.115, 6.045, -8.502], [0.014, 1.974, -8.457], [-8.159, 10.01, -8.476], [-4.018, 8.028, -7.154], [-4.056, 11.985, -7.122], [0.038, 4.024, -7.1], [-8.055, 12.042, -7.095], [-4.0, 4.019, -7.068], [-8.037, 16.055, -7.033], [-6.041, 12.028, -5.672], [-10.035, 12.048, -5.646], [-2.023, 8.031, -5.683], [-6.033, 8.017, -5.708], [2.005, 4.011, -5.638], [-1.979, 4.024, -5.668], [-6.022, 10.037, -4.256], [-10.037, 10.037, -4.256], [-2.007, 6.022, -4.256], [-6.022, 6.022, -4.256], [2.007, 2.007, -4.256], [-2.007, 2.007, -4.256], [-4.015, 10.037, -2.844], [-8.029, 10.037, -2.844], [0.0, 6.022, -2.844], [-4.015, 6.022, -2.844], [-8.029, 14.051, -2.844], [0.0, 2.007, -2.844], [-8.029, 8.029, -1.422], [-8.029, 12.044, -1.422], [-4.015, 4.015, -1.422], [-4.015, 8.029, -1.422], [0.0, 0.0, -1.422], [0.0, 4.015, -1.422], [-6.022, 12.044, 0.0], [-10.037, 12.044, 0.0], [-2.007, 8.029, 0.0], [-6.022, 8.029, 0.0], [2.007, 4.015, 0.0], [-2.007, 4.015, 0.0], [-6.022, 10.037, 1.411], [-10.037, 10.037, 1.411], [-2.007, 6.022, 1.411], [-6.022, 6.022, 1.411], [2.007, 2.007, 1.411], [-2.007, 2.007, 1.411], [-4.015, 10.037, 2.822], [-8.029, 10.037, 2.822], [0.0, 6.022, 2.822], [-4.015, 6.022, 2.822], [-8.029, 14.051, 2.822], [0.0, 2.007, 2.822], [-8.029, 8.029, 4.245], [-8.029, 12.044, 4.245], [-4.015, 4.015, 4.245], [-4.015, 8.029, 4.245], [0.0, 0.0, 4.245], [0.0, 4.015, 4.245], [-6.033, 12.03, 5.617], [-10.018, 12.047, 5.614], [-2.01, 7.985, 5.768], [-6.005, 8.018, 5.665], [1.992, 4.036, 5.665], [-2.013, 4.084, 5.756], [-10.028, 10.031, 6.974], [-9.978, 14.038, 7.022], [-6.058, 10.048, 7.043], [1.983, 6.041, 7.102], [-5.986, 6.034, 7.123], [-2.014, 6.029, 7.376], [-4.036, 10.287, 8.39], [0.045, 1.787, 8.358], [-7.949, 14.069, 8.413], [-8.091, 10.05, 8.42], [0.116, 6.036, 8.735], [-4.167, 6.072, 8.803], [0.314, 3.763, 9.635], [-4.216, 8.374, 9.759], [-8.033, 12.065, 9.756], [-4.148, 12.17, 9.969], [-11.888, 11.967, 9.961], [-0.026, 6.624, 11.244], [-2.405, 7.647, 11.278], [2.184, 3.544, 11.263], [-6.157, 8.489, 11.295], [-4.679, 5.856, 11.345], [-6.176, 11.874, 11.339], [-9.869, 12.182, 11.371], [-1.231, 3.882, 11.494], [-9.627, 13.938, 13.284], [-6.388, 10.173, 13.276], [-3.245, 6.479, 13.38], [-0.726, 5.47, 13.402], [-2.736, 3.493, 13.369], [-0.192, 2.742, 13.433], [-6.978, 12.975, 13.395], [-1.297, 8.432, 13.389], [1.884, 4.641, 13.41], [-9.069, 11.037, 13.402], [-11.597, 11.828, 13.383], [-5.877, 7.25, 13.394], [-4.439, 12.178, 13.38], [-3.831, 9.193, 13.394], [-8.041, 14.259, 14.702], [-4.855, 10.55, 14.673], [-3.719, 4.822, 14.739], [0.847, 5.935, 14.755], [-0.584, 1.095, 14.739], [-5.45, 13.446, 14.73], [-7.47, 11.405, 14.714], [-2.297, 9.694, 14.747], [-10.048, 12.302, 14.726], [1.399, 3.102, 14.752], [-6.884, 8.565, 14.716], [-4.32, 7.658, 14.742], [-1.693, 6.809, 14.774], [-1.183, 3.934, 14.804], [-9.611, 13.867, 15.494], [-6.437, 10.135, 15.475], [-11.622, 11.839, 15.503], [-3.871, 9.255, 15.507], [-4.43, 12.14, 15.492], [-7.029, 12.998, 15.524], [-9.02, 10.99, 15.519], [-0.139, 2.646, 15.555], [-3.282, 6.388, 15.544], [-2.757, 3.51, 15.542], [-1.267, 8.409, 15.547], [1.869, 4.682, 15.556], [-0.713, 5.528, 15.564], [-5.885, 7.249, 15.536], [-0.592, 1.066, 16.956], [1.412, 3.075, 16.95], [-1.178, 3.928, 16.962], [-3.748, 4.806, 16.964], [0.834, 5.941, 16.971], [-1.742, 6.814, 16.962], [-4.326, 7.667, 16.939], [-6.903, 8.537, 16.929], [-2.32, 9.675, 16.945], [-4.896, 10.54, 16.906], [-7.471, 11.392, 16.925], [-10.06, 12.252, 16.923], [-5.468, 13.406, 16.926], [-8.056, 14.26, 16.926], [-11.597, 11.832, 18.364], [-9.595, 13.84, 18.363], [-0.132, 2.661, 18.377], [-2.719, 3.525, 18.387], [1.876, 4.668, 18.382], [-0.712, 5.53, 18.385], [-3.287, 6.398, 18.385], [-5.872, 7.254, 18.372], [-1.278, 8.406, 18.386], [-3.863, 9.262, 18.366], [-6.433, 10.117, 18.36], [-9.018, 10.978, 18.358], [-4.425, 12.124, 18.358], [-7.012, 12.985, 18.358], [-0.594, 1.072, 19.79], [1.414, 3.079, 19.788], [-1.171, 3.945, 19.801], [-3.751, 4.809, 19.808], [0.836, 5.952, 19.803], [-1.744, 6.816, 19.806], [-4.324, 7.674, 19.797], [-6.901, 8.529, 19.789], [-2.318, 9.68, 19.798], [-4.893, 10.534, 19.782], [-7.472, 11.392, 19.778], [-10.054, 12.254, 19.777], [-5.465, 13.399, 19.777], [-8.047, 14.258, 19.776], [-11.604, 11.844, 21.195], [-9.597, 13.852, 21.196], [-0.137, 2.673, 21.204], [-2.719, 3.537, 21.22], [1.871, 4.681, 21.206], [-0.713, 5.545, 21.22], [-3.292, 6.406, 21.226], [-5.87, 7.26, 21.221], [-1.285, 8.413, 21.227], [-3.862, 9.267, 21.22], [-6.441, 10.123, 21.211], [-9.022, 10.98, 21.195], [-4.434, 12.13, 21.208], [-7.013, 12.988, 21.196], [-0.577, 1.09, 21.978], [1.429, 3.098, 21.976], [-1.153, 3.965, 21.991], [-3.735, 4.827, 22.002], [0.853, 5.972, 21.993], [-1.728, 6.834, 22.001], [-4.308, 7.691, 21.998], [-6.886, 8.544, 21.989], [-2.301, 9.698, 21.999], [-4.878, 10.551, 21.985], [-7.459, 11.407, 21.974], [-10.038, 12.268, 21.97], [-5.45, 13.414, 21.973], [-8.03, 14.275, 21.968], [-11.587, 11.859, 23.382], [-9.58, 13.87, 23.381], [-0.121, 2.692, 23.39], [-2.702, 3.558, 23.412], [1.887, 4.7, 23.394], [-0.696, 5.566, 23.413], [-3.276, 6.425, 23.426], [-5.854, 7.278, 23.424], [-1.268, 8.432, 23.426], [-3.847, 9.286, 23.422], [-6.425, 10.139, 23.412], [-9.006, 10.994, 23.388], [-4.418, 12.145, 23.407], [-6.998, 13.002, 23.389], [-0.581, 1.099, 24.793], [1.425, 3.11, 24.794], [-1.158, 3.975, 24.819], [-3.74, 4.836, 24.841], [0.851, 5.983, 24.821], [-1.737, 6.845, 24.844], [-4.313, 7.695, 24.85], [-6.893, 8.549, 24.834], [-2.304, 9.703, 24.851], [-4.889, 10.555, 24.838], [-7.459, 11.408, 24.81], [-10.04, 12.276, 24.79], [-5.453, 13.416, 24.81], [-8.033, 14.28, 24.79], [-11.588, 11.861, 26.208], [-9.582, 13.875, 26.208], [-0.117, 2.69, 26.211], [-2.702, 3.559, 26.26], [1.892, 4.702, 26.231], [-0.69, 5.567, 26.258], [-3.274, 6.417, 26.29], [-5.857, 7.28, 26.29], [-1.26, 8.428, 26.293], [-3.848, 9.285, 26.284], [-6.43, 10.13, 26.284], [-9.004, 10.997, 26.224], [-4.418, 12.137, 26.268], [-7.004, 13.001, 26.228]]}}, {"contact_face": "(0001)", "contact_strains_percent": [6.7, -4.9], "area_angstrom2": 96.7, "formula": "Al24As55B143Ga24Ru104", "electron_barrier_eV": 0.91, "hole_barrier_eV": 0.83, "interface_energy_J_per_m2": 1.28, "k_mesh": [4, 2, 1], "largest_force_eV_per_angstrom": 0.02, "relaxation_settled": true, "thickest_mixed_layer_angstrom": 0.0, "contact_atoms": 247, "contact_atoms_over_3.6_angstrom_from_the_semiconductors": 212, "structure_from_the_learned_potential": {"lattice_angstrom": [[-8.029, 0.0, 0.0], [-4.015, -12.044, 0.0], [2.3, 3.358, 49.21]], "species": ["B", "B", "B", "B", "B", "B", "B", "B", "B", "B", "B", "B", "B", "B", "B", "B", "B", "B", "B", "B", "B", "B", "B", "B", "B", "B", "Ru", "Ru", "Ru", "Ru", "Ru", "Ru", "Ru", "Ru", "Ru", "Ru", "Ru", "Ru", "Ru", "As", "As", "As", "As", "As", "As", "Al", "Al", "Al", "Al", "Al", "Al", "As", "As", "As", "As", "As", "As", "Ga", "Ga", "Ga", "Ga", "Ga", "Ga", "As", "As", "As", "As", "As", "As", "Al", "Al", "Al", "Al", "Al", "Al", "As", "As", "As", "As", "As", "As", "Ga", "Ga", "Ga", "Ga", "Ga", "Ga", "As", "As", "As", "As", "As", "As", "Al", "Al", "Al", "Al", "Al", "Al", "As", "As", "As", "As", "As", "As", "Ga", "Ga", "Ga", "Ga", "Ga", "Ga", "As", "As", "As", "As", "As", "As", "Al", "Al", "Al", "Al", "Al", "Al", "As", "As", "As", "As", "As", "As", "Ga", "Ga", "Ga", "Ga", "Ga", "Ga", "As", "As", "As", "As", "As", "As", "As", "Ru", "Ru", "Ru", "Ru", "Ru", "Ru", "Ru", "Ru", "Ru", "Ru", "Ru", "Ru", "Ru", "B", "B", "B", "B", "B", "B", "B", "B", "B", "B", "B", "B", "B", "B", "B", "B", "B", "B", "B", "B", "B", "B", "B", "B", "B", "B", "Ru", "Ru", "Ru", "Ru", "Ru", "Ru", "Ru", "Ru", "Ru", "Ru", "Ru", "Ru", "Ru", "B", "B", "B", "B", "B", "B", "B", "B", "B", "B", "B", "B", "B", "Ru", "Ru", "Ru", "Ru", "Ru", "Ru", "Ru", "Ru", "Ru", "Ru", "Ru", "Ru", "Ru", "B", "B", "B", "B", "B", "B", "B", "B", "B", "B", "B", "B", "B", "B", "B", "B", "B", "B", "B", "B", "B", "B", "B", "B", "B", "B", "Ru", "Ru", "Ru", "Ru", "Ru", "Ru", "Ru", "Ru", "Ru", "Ru", "Ru", "Ru", "Ru", "B", "B", "B", "B", "B", "B", "B", "B", "B", "B", "B", "B", "B", "Ru", "Ru", "Ru", "Ru", "Ru", "Ru", "Ru", "Ru", "Ru", "Ru", "Ru", "Ru", "Ru", "B", "B", "B", "B", "B", "B", "B", "B", "B", "B", "B", "B", "B", "B", "B", "B", "B", "B", "B", "B", "B", "B", "B", "B", "B", "B", "Ru", "Ru", "Ru", "Ru", "Ru", "Ru", "Ru", "Ru", "Ru", "Ru", "Ru", "Ru", "Ru", "B", "B", "B", "B", "B", "B", "B", "B", "B", "B", "B", "B", "B", "Ru", "Ru", "Ru", "Ru", "Ru", "Ru", "Ru", "Ru", "Ru", "Ru", "Ru", "Ru", "Ru"], "cartesian_positions_angstrom": [[-6.143, -3.359, -15.301], [-6.821, -8.931, -15.285], [-9.246, -7.079, -15.284], [-5.913, -0.603, -15.286], [-8.91, -4.3, -15.29], [-0.626, -1.515, -15.277], [-3.388, -2.436, -15.272], [-4.36, -10.779, -15.257], [-3.677, -5.23, -15.262], [-6.455, -6.158, -15.259], [-4.021, -8.001, -15.252], [-7.172, -11.705, -15.255], [-9.613, -9.87, -15.252], [-7.213, -4.635, -14.503], [-1.676, -2.79, -14.488], [-1.964, -5.567, -14.484], [-10.365, -8.352, -14.472], [-5.118, -9.266, -14.47], [-5.493, -12.042, -14.466], [-6.99, -1.863, -14.484], [-7.908, -10.151, -14.472], [-4.216, -0.962, -14.462], [-7.582, -7.406, -14.459], [-4.462, -3.71, -14.454], [-10.726, -11.132, -14.437], [-4.757, -6.459, -14.436], [-6.758, -8.881, -13.194], [-0.659, -1.472, -13.201], [-9.299, -7.1, -13.19], [-3.333, -2.476, -13.189], [-5.886, -0.597, -13.182], [-6.152, -3.337, -13.186], [-3.589, -5.176, -13.174], [-4.433, -10.805, -13.167], [-8.889, -4.304, -13.159], [-6.486, -6.135, -13.144], [-9.582, -9.895, -13.139], [-4.045, -7.991, -13.114], [-7.283, -11.678, -13.11], [-7.138, -4.422, -11.28], [-1.587, 0.008, -11.243], [-10.357, -8.058, -11.206], [-2.424, -4.015, -11.193], [-8.968, -11.635, -11.195], [-5.692, -8.035, -11.159], [-6.017, -1.997, -10.721], [-2.158, -6.021, -9.846], [-5.872, -10.056, -9.83], [-2.022, -1.993, -9.848], [-6.162, -6.102, -9.788], [-9.918, -9.939, -9.743], [-7.871, -2.008, -8.74], [-4.183, -1.99, -8.72], [-8.169, -6.081, -8.433], [-4.128, -5.976, -8.431], [-7.89, -9.962, -8.414], [-3.915, -10.085, -8.404], [-8.011, -3.954, -7.175], [-4.032, -0.048, -7.16], [-4.052, -3.903, -7.119], [-7.983, -0.115, -7.11], [-4.02, -8.022, -7.059], [-8.026, -8.016, -6.969], [-10.057, -8.03, -5.627], [-2.003, -3.982, -5.72], [-6.002, -8.025, -5.62], [-6.044, -4.0, -5.68], [-10.012, -12.06, -5.67], [-6.02, -12.078, -5.716], [-10.037, -10.037, -4.256], [-2.007, -6.022, -4.256], [-6.022, -10.037, -4.256], [-6.022, -6.022, -4.256], [-6.022, -2.007, -4.256], [-2.007, -2.007, -4.256], [-8.029, -10.037, -2.844], [-8.029, -6.022, -2.844], [-4.015, -10.037, -2.844], [-4.015, -6.022, -2.844], [-4.015, -2.007, -2.844], [-8.029, -2.007, -2.844], [-8.029, -8.029, -1.422], [-8.029, -4.015, -1.422], [-4.015, -8.029, -1.422], [-4.015, -4.015, -1.422], [-8.029, -12.044, -1.422], [0.0, 0.0, -1.422], [-10.037, -8.029, 0.0], [-2.007, -4.015, 0.0], [-6.022, -8.029, 0.0], [-6.022, -4.015, 0.0], [-10.037, -12.044, 0.0], [-6.022, -12.044, 0.0], [-10.037, -10.037, 1.411], [-2.007, -6.022, 1.411], [-6.022, -10.037, 1.411], [-6.022, -6.022, 1.411], [-6.022, -2.007, 1.411], [-2.007, -2.007, 1.411], [-8.029, -10.037, 2.822], [-8.029, -6.022, 2.822], [-4.015, -10.037, 2.822], [-4.015, -6.022, 2.822], [-4.015, -2.007, 2.822], [-8.029, -2.007, 2.822], [-8.029, -8.029, 4.245], [-8.029, -4.015, 4.245], [-4.015, -8.029, 4.245], [-4.015, -4.015, 4.245], [-8.029, -12.044, 4.245], [0.0, 0.0, 4.245], [-10.033, -8.028, 5.694], [-2.004, -4.024, 5.694], [-6.031, -8.011, 5.679], [-6.021, -4.038, 5.685], [-10.042, -12.024, 5.656], [-6.01, -12.073, 5.655], [-6.066, -10.055, 7.016], [-5.974, -1.994, 7.028], [-1.915, -2.013, 7.098], [-10.092, -10.041, 7.098], [-2.011, -6.026, 7.125], [-6.052, -6.028, 7.144], [-3.971, -1.932, 8.439], [-8.044, -10.117, 8.455], [-4.127, -10.04, 8.471], [-7.9, -2.033, 8.51], [-4.023, -6.047, 8.545], [-8.064, -6.028, 8.616], [-3.789, -3.906, 9.819], [-8.184, -8.167, 9.886], [-4.014, -12.038, 9.876], [-4.021, -0.011, 9.985], [-4.244, -8.101, 9.994], [-7.745, -3.995, 10.037], [-1.751, -3.418, 11.311], [-10.196, -8.649, 11.325], [-10.083, -11.862, 11.364], [-1.968, -0.172, 11.417], [-6.331, -7.968, 11.458], [-5.595, -4.072, 11.477], [-2.786, -5.954, 11.742], [-1.542, -1.846, 13.39], [-10.295, -10.22, 13.397], [-4.601, -5.5, 13.441], [-7.139, -6.565, 13.47], [-4.302, -2.759, 13.461], [-7.487, -9.273, 13.47], [-6.64, -0.928, 13.474], [-3.852, -0.024, 13.475], [-10.0, -7.479, 13.492], [-5.17, -11.127, 13.482], [-1.731, -4.608, 13.494], [-4.832, -8.322, 13.504], [-6.957, -3.735, 13.514], [-7.807, -2.194, 14.729], [-11.462, -11.459, 14.736], [-8.652, -10.528, 14.742], [-8.067, -5.026, 14.759], [-3.1, -8.702, 14.763], [-8.307, -7.761, 14.766], [-2.574, -3.117, 14.758], [-5.015, -1.26, 14.767], [-2.816, -5.922, 14.783], [-5.865, -9.618, 14.789], [-2.203, -0.338, 14.785], [-5.555, -6.821, 14.81], [-5.319, -4.02, 14.814], [-10.349, -10.214, 15.539], [-1.446, -1.877, 15.541], [-4.491, -5.555, 15.573], [-7.564, -9.29, 15.564], [-4.222, -2.769, 15.565], [-3.899, -0.014, 15.559], [-7.266, -6.49, 15.579], [-6.711, -0.952, 15.567], [-4.761, -8.351, 15.589], [-7.036, -3.716, 15.588], [-5.094, -11.125, 15.58], [-10.023, -7.431, 15.597], [-1.732, -4.657, 15.599], [-11.418, -11.462, 16.96], [-8.632, -10.536, 16.958], [-5.841, -9.608, 16.975], [-3.049, -8.693, 16.973], [-7.768, -2.194, 16.966], [-4.97, -1.262, 16.964], [-2.17, -0.344, 16.96], [-8.046, -4.985, 16.983], [-5.283, -4.037, 16.971], [-2.51, -3.12, 16.96], [-8.297, -7.767, 16.972], [-5.537, -6.825, 16.978], [-2.778, -5.909, 16.982], [-5.126, -11.141, 18.37], [-10.364, -10.218, 18.37], [-7.581, -9.29, 18.373], [-4.796, -8.355, 18.376], [-1.454, -1.875, 18.366], [-6.698, -0.948, 18.368], [-3.904, -0.021, 18.366], [-1.744, -4.645, 18.369], [-7.009, -3.72, 18.37], [-4.232, -2.791, 18.368], [-10.043, -7.433, 18.371], [-7.274, -6.504, 18.374], [-4.511, -5.563, 18.373], [-11.423, -11.462, 19.784], [-8.636, -10.536, 19.783], [-5.851, -9.61, 19.788], [-3.068, -8.685, 19.784], [-7.739, -2.196, 19.786], [-4.954, -1.268, 19.786], [-2.167, -0.344, 19.785], [-8.037, -4.978, 19.787], [-5.266, -4.047, 19.786], [-2.489, -3.123, 19.783], [-8.321, -7.759, 19.785], [-5.547, -6.829, 19.786], [-2.777, -5.905, 19.783], [-5.116, -11.131, 21.178], [-10.361, -10.205, 21.178], [-7.578, -9.278, 21.178], [-4.797, -8.349, 21.177], [-1.423, -1.866, 21.176], [-6.67, -0.941, 21.177], [-3.885, -0.014, 21.177], [-1.726, -4.644, 21.175], [-6.98, -3.718, 21.176], [-4.203, -2.791, 21.176], [-10.049, -7.423, 21.176], [-7.273, -6.496, 21.176], [-4.498, -5.568, 21.175], [-11.454, -11.462, 21.955], [-8.672, -10.535, 21.955], [-5.89, -9.609, 21.956], [-3.11, -8.683, 21.954], [-7.758, -2.198, 21.956], [-4.976, -1.271, 21.956], [-2.193, -0.345, 21.956], [-8.063, -4.979, 21.955], [-5.286, -4.051, 21.955], [-2.508, -3.125, 21.954], [-8.361, -7.757, 21.954], [-5.584, -6.83, 21.954], [-2.809, -5.905, 21.953], [-5.147, -11.132, 23.35], [-10.396, -10.205, 23.349], [-7.615, -9.279, 23.349], [-4.835, -8.352, 23.35], [-1.448, -1.867, 23.348], [-6.696, -0.94, 23.349], [-3.915, -0.014, 23.349], [-1.755, -4.646, 23.348], [-7.007, -3.719, 23.349], [-4.228, -2.792, 23.348], [-10.086, -7.425, 23.349], [-7.309, -6.499, 23.349], [-4.532, -5.572, 23.349], [-11.44, -11.454, 24.756], [-8.662, -10.528, 24.755], [-5.883, -9.602, 24.754], [-3.104, -8.675, 24.754], [-7.736, -2.189, 24.755], [-4.956, -1.263, 24.755], [-2.176, -0.337, 24.756], [-8.048, -4.97, 24.753], [-5.268, -4.043, 24.753], [-2.488, -3.116, 24.754], [-8.355, -7.749, 24.753], [-5.576, -6.823, 24.753], [-2.797, -5.896, 24.753], [-5.146, -11.131, 26.164], [-10.4, -10.203, 26.163], [-7.622, -9.277, 26.163], [-4.844, -8.351, 26.163], [-1.438, -1.866, 26.162], [-6.688, -0.939, 26.163], [-3.909, -0.013, 26.163], [-1.753, -4.646, 26.162], [-7.001, -3.719, 26.162], [-4.219, -2.793, 26.162], [-10.096, -7.425, 26.163], [-7.316, -6.499, 26.162], [-4.534, -5.572, 26.162], [-11.452, -11.463, 27.557], [-8.678, -10.537, 27.556], [-5.902, -9.611, 27.556], [-3.125, -8.684, 27.556], [-7.741, -2.197, 27.555], [-4.961, -1.271, 27.556], [-2.184, -0.346, 27.558], [-8.058, -4.977, 27.554], [-5.275, -4.05, 27.554], [-2.493, -3.124, 27.556], [-8.375, -7.757, 27.555], [-5.594, -6.831, 27.553], [-2.812, -5.904, 27.554], [-5.113, -11.13, 28.336], [-10.369, -10.202, 28.336], [-7.595, -9.278, 28.334], [-4.819, -8.353, 28.334], [-1.399, -1.867, 28.333], [-6.649, -0.938, 28.334], [-3.872, -0.012, 28.335], [-1.719, -4.649, 28.332], [-6.964, -3.721, 28.332], [-4.181, -2.794, 28.332], [-10.07, -7.426, 28.335], [-7.288, -6.501, 28.334], [-4.504, -5.575, 28.332], [-11.42, -11.462, 29.729], [-8.651, -10.536, 29.725], [-5.879, -9.611, 29.729], [-3.106, -8.68, 29.73], [-7.7, -2.199, 29.725], [-4.919, -1.273, 29.727], [-2.144, -0.348, 29.73], [-8.027, -4.978, 29.728], [-5.239, -4.051, 29.724], [-2.452, -3.127, 29.73], [-8.354, -7.756, 29.728], [-5.571, -6.83, 29.725], [-2.784, -5.903, 29.727], [-5.122, -11.131, 31.142], [-10.391, -10.198, 31.141], [-7.619, -9.279, 31.138], [-4.85, -8.357, 31.143], [-1.398, -1.878, 31.138], [-6.646, -0.942, 31.134], [-3.866, -0.015, 31.134], [-1.732, -4.655, 31.142], [-6.972, -3.73, 31.136], [-4.176, -2.804, 31.133], [-10.1, -7.432, 31.146], [-7.314, -6.51, 31.143], [-4.522, -5.582, 31.138], [-11.416, -11.462, 32.539], [-8.662, -10.54, 32.524], [-5.898, -9.61, 32.546], [-3.132, -8.676, 32.556], [-7.686, -2.198, 32.536], [-4.894, -1.279, 32.533], [-2.125, -0.353, 32.544], [-8.028, -4.978, 32.548], [-5.233, -4.047, 32.54], [-2.442, -3.126, 32.553], [-8.376, -7.756, 32.555], [-5.592, -6.828, 32.542], [-2.79, -5.899, 32.548]]}, "structure_relaxed_in_r2scan": {"lattice_angstrom": [[-8.029, 0.0, 0.0], [-4.015, -12.044, 0.0], [2.272, 3.364, 49.148]], "species": ["B", "B", "B", "B", "B", "B", "B", "B", "B", "B", "B", "B", "B", "B", "B", "B", "B", "B", "B", "B", "B", "B", "B", "B", "B", "B", "Ru", "Ru", "Ru", "Ru", "Ru", "Ru", "Ru", "Ru", "Ru", "Ru", "Ru", "Ru", "Ru", "As", "As", "As", "As", "As", "As", "Al", "Al", "Al", "Al", "Al", "Al", "As", "As", "As", "As", "As", "As", "Ga", "Ga", "Ga", "Ga", "Ga", "Ga", "As", "As", "As", "As", "As", "As", "Al", "Al", "Al", "Al", "Al", "Al", "As", "As", "As", "As", "As", "As", "Ga", "Ga", "Ga", "Ga", "Ga", "Ga", "As", "As", "As", "As", "As", "As", "Al", "Al", "Al", "Al", "Al", "Al", "As", "As", "As", "As", "As", "As", "Ga", "Ga", "Ga", "Ga", "Ga", "Ga", "As", "As", "As", "As", "As", "As", "Al", "Al", "Al", "Al", "Al", "Al", "As", "As", "As", "As", "As", "As", "Ga", "Ga", "Ga", "Ga", "Ga", "Ga", "As", "As", "As", "As", "As", "As", "As", "Ru", "Ru", "Ru", "Ru", "Ru", "Ru", "Ru", "Ru", "Ru", "Ru", "Ru", "Ru", "Ru", "B", "B", "B", "B", "B", "B", "B", "B", "B", "B", "B", "B", "B", "B", "B", "B", "B", "B", "B", "B", "B", "B", "B", "B", "B", "B", "Ru", "Ru", "Ru", "Ru", "Ru", "Ru", "Ru", "Ru", "Ru", "Ru", "Ru", "Ru", "Ru", "B", "B", "B", "B", "B", "B", "B", "B", "B", "B", "B", "B", "B", "Ru", "Ru", "Ru", "Ru", "Ru", "Ru", "Ru", "Ru", "Ru", "Ru", "Ru", "Ru", "Ru", "B", "B", "B", "B", "B", "B", "B", "B", "B", "B", "B", "B", "B", "B", "B", "B", "B", "B", "B", "B", "B", "B", "B", "B", "B", "B", "Ru", "Ru", "Ru", "Ru", "Ru", "Ru", "Ru", "Ru", "Ru", "Ru", "Ru", "Ru", "Ru", "B", "B", "B", "B", "B", "B", "B", "B", "B", "B", "B", "B", "B", "Ru", "Ru", "Ru", "Ru", "Ru", "Ru", "Ru", "Ru", "Ru", "Ru", "Ru", "Ru", "Ru", "B", "B", "B", "B", "B", "B", "B", "B", "B", "B", "B", "B", "B", "B", "B", "B", "B", "B", "B", "B", "B", "B", "B", "B", "B", "B", "Ru", "Ru", "Ru", "Ru", "Ru", "Ru", "Ru", "Ru", "Ru", "Ru", "Ru", "Ru", "Ru", "B", "B", "B", "B", "B", "B", "B", "B", "B", "B", "B", "B", "B", "Ru", "Ru", "Ru", "Ru", "Ru", "Ru", "Ru", "Ru", "Ru", "Ru", "Ru", "Ru", "Ru"], "cartesian_positions_angstrom": [[-6.142, -3.371, -15.27], [-6.783, -8.939, -15.284], [-9.232, -7.074, -15.27], [-5.872, -0.609, -15.277], [-8.905, -4.302, -15.262], [-0.592, -1.513, -15.276], [-3.364, -2.44, -15.266], [-4.318, -10.792, -15.251], [-3.665, -5.229, -15.269], [-6.448, -6.143, -15.225], [-4.0, -8.008, -15.23], [-7.133, -11.709, -15.23], [-9.578, -9.853, -15.239], [-7.232, -4.649, -14.44], [-1.658, -2.767, -14.493], [-1.97, -5.573, -14.476], [-10.363, -8.345, -14.452], [-5.085, -9.296, -14.444], [-5.483, -12.043, -14.455], [-6.972, -1.87, -14.486], [-7.889, -10.158, -14.472], [-4.18, -0.976, -14.431], [-7.573, -7.406, -14.453], [-4.465, -3.709, -14.46], [-10.684, -11.12, -14.446], [-4.739, -6.46, -14.452], [-6.763, -8.899, -13.196], [-0.608, -1.474, -13.202], [-9.254, -7.093, -13.182], [-3.294, -2.533, -13.171], [-5.893, -0.607, -13.163], [-6.104, -3.319, -13.144], [-3.62, -5.175, -13.172], [-4.348, -10.857, -13.165], [-9.005, -4.271, -13.126], [-6.401, -6.234, -13.086], [-9.541, -9.895, -13.106], [-4.086, -7.981, -13.076], [-7.278, -11.68, -13.072], [-7.165, -4.494, -11.371], [-1.516, -0.024, -11.257], [-10.311, -8.124, -11.256], [-2.509, -4.018, -11.183], [-8.972, -11.589, -11.217], [-5.704, -7.982, -11.179], [-5.991, -1.997, -10.738], [-2.159, -6.058, -9.887], [-5.91, -10.067, -9.884], [-2.012, -1.997, -9.839], [-6.164, -6.066, -9.776], [-9.915, -9.935, -9.701], [-7.85, -2.045, -8.744], [-4.182, -1.97, -8.716], [-8.178, -6.09, -8.435], [-4.117, -5.985, -8.439], [-7.884, -9.963, -8.396], [-3.95, -10.085, -8.426], [-8.014, -3.966, -7.167], [-4.036, -0.049, -7.145], [-4.043, -3.904, -7.128], [-7.99, -0.126, -7.13], [-4.031, -8.031, -7.065], [-8.023, -8.015, -6.96], [-10.065, -8.032, -5.635], [-2.005, -3.983, -5.717], [-6.0, -8.023, -5.618], [-6.038, -4.006, -5.685], [-10.025, -12.055, -5.674], [-6.017, -12.078, -5.716], [-10.037, -10.037, -4.256], [-2.007, -6.022, -4.256], [-6.022, -10.037, -4.256], [-6.022, -6.022, -4.256], [-6.022, -2.007, -4.256], [-2.007, -2.007, -4.256], [-8.029, -10.037, -2.844], [-8.029, -6.022, -2.844], [-4.015, -10.037, -2.844], [-4.015, -6.022, -2.844], [-4.015, -2.007, -2.844], [-8.029, -2.007, -2.844], [-8.029, -8.029, -1.422], [-8.029, -4.015, -1.422], [-4.015, -8.029, -1.422], [-4.015, -4.015, -1.422], [-8.029, -12.044, -1.422], [0.0, 0.0, -1.422], [-10.037, -8.029, 0.0], [-2.007, -4.015, 0.0], [-6.022, -8.029, 0.0], [-6.022, -4.015, 0.0], [-10.037, -12.044, 0.0], [-6.022, -12.044, 0.0], [-10.037, -10.037, 1.411], [-2.007, -6.022, 1.411], [-6.022, -10.037, 1.411], [-6.022, -6.022, 1.411], [-6.022, -2.007, 1.411], [-2.007, -2.007, 1.411], [-8.029, -10.037, 2.822], [-8.029, -6.022, 2.822], [-4.015, -10.037, 2.822], [-4.015, -6.022, 2.822], [-4.015, -2.007, 2.822], [-8.029, -2.007, 2.822], [-8.029, -8.029, 4.245], [-8.029, -4.015, 4.245], [-4.015, -8.029, 4.245], [-4.015, -4.015, 4.245], [-8.029, -12.044, 4.245], [0.0, 0.0, 4.245], [-10.027, -8.026, 5.687], [-2.01, -4.022, 5.686], [-6.032, -8.011, 5.67], [-6.015, -4.033, 5.673], [-10.036, -12.021, 5.651], [-6.01, -12.066, 5.647], [-6.052, -10.051, 7.027], [-5.945, -1.991, 7.03], [-1.929, -2.006, 7.098], [-10.064, -10.039, 7.108], [-2.02, -6.024, 7.128], [-6.044, -6.024, 7.14], [-3.958, -1.915, 8.482], [-8.019, -10.133, 8.483], [-4.099, -10.014, 8.469], [-7.895, -2.031, 8.465], [-4.025, -6.043, 8.562], [-8.061, -6.018, 8.605], [-3.759, -3.906, 9.851], [-8.164, -8.153, 9.877], [-3.993, -12.044, 9.829], [-3.988, -0.004, 10.074], [-4.215, -8.1, 10.054], [-7.705, -3.97, 10.022], [-1.695, -3.418, 11.341], [-10.13, -8.649, 11.345], [-10.108, -11.901, 11.381], [-1.87, -0.145, 11.416], [-6.356, -7.971, 11.482], [-5.598, -3.978, 11.475], [-2.844, -5.954, 11.785], [-1.515, -1.863, 13.372], [-10.315, -10.226, 13.379], [-4.631, -5.489, 13.463], [-7.172, -6.564, 13.491], [-4.338, -2.762, 13.487], [-7.498, -9.248, 13.494], [-6.652, -0.923, 13.504], [-3.898, -0.01, 13.481], [-10.037, -7.474, 13.505], [-5.195, -11.146, 13.514], [-1.721, -4.625, 13.495], [-4.867, -8.336, 13.512], [-6.972, -3.732, 13.527], [-7.802, -2.183, 14.765], [-11.488, -11.45, 14.765], [-8.675, -10.506, 14.756], [-8.072, -5.018, 14.79], [-3.135, -8.698, 14.783], [-8.339, -7.753, 14.797], [-2.582, -3.109, 14.753], [-5.022, -1.254, 14.799], [-2.842, -5.901, 14.802], [-5.886, -9.626, 14.822], [-2.227, -0.346, 14.797], [-5.582, -6.823, 14.823], [-5.337, -4.013, 14.841], [-10.371, -10.208, 15.55], [-1.444, -1.878, 15.544], [-4.502, -5.551, 15.589], [-7.585, -9.275, 15.595], [-4.211, -2.77, 15.586], [-3.904, -0.003, 15.576], [-7.285, -6.484, 15.605], [-6.712, -0.94, 15.605], [-4.781, -8.348, 15.604], [-7.04, -3.706, 15.612], [-5.107, -11.126, 15.612], [-10.049, -7.422, 15.624], [-1.727, -4.645, 15.614], [-11.444, -11.454, 16.976], [-8.674, -10.531, 16.963], [-5.881, -9.607, 16.99], [-3.092, -8.693, 16.981], [-7.783, -2.19, 16.983], [-4.982, -1.262, 16.976], [-2.191, -0.349, 16.968], [-8.065, -4.98, 16.998], [-5.285, -4.04, 16.983], [-2.512, -3.116, 16.968], [-8.344, -7.758, 16.987], [-5.568, -6.825, 16.986], [-2.802, -5.9, 16.99], [-5.13, -11.134, 18.378], [-10.372, -10.204, 18.389], [-7.595, -9.282, 18.384], [-4.807, -8.349, 18.387], [-1.441, -1.865, 18.382], [-6.689, -0.941, 18.38], [-3.899, -0.01, 18.375], [-1.739, -4.636, 18.385], [-6.997, -3.712, 18.384], [-4.216, -2.786, 18.381], [-10.061, -7.42, 18.383], [-7.282, -6.493, 18.392], [-4.51, -5.56, 18.386], [-11.451, -11.462, 19.782], [-8.668, -10.536, 19.777], [-5.885, -9.61, 19.785], [-3.104, -8.682, 19.785], [-7.755, -2.196, 19.785], [-4.971, -1.27, 19.78], [-2.188, -0.344, 19.779], [-8.057, -4.976, 19.79], [-5.279, -4.049, 19.786], [-2.504, -3.122, 19.783], [-8.355, -7.758, 19.785], [-5.575, -6.829, 19.786], [-2.804, -5.9, 19.788], [-5.129, -11.13, 21.162], [-10.378, -10.204, 21.162], [-7.596, -9.278, 21.162], [-4.815, -8.351, 21.164], [-1.43, -1.865, 21.162], [-6.678, -0.939, 21.161], [-3.896, -0.013, 21.159], [-1.734, -4.643, 21.165], [-6.987, -3.717, 21.164], [-4.209, -2.79, 21.164], [-10.066, -7.422, 21.164], [-7.288, -6.497, 21.164], [-4.511, -5.569, 21.166], [-11.47, -11.466, 21.955], [-8.689, -10.54, 21.952], [-5.909, -9.613, 21.957], [-3.129, -8.686, 21.957], [-7.767, -2.202, 21.958], [-4.988, -1.274, 21.954], [-2.208, -0.347, 21.953], [-8.074, -4.982, 21.96], [-5.297, -4.054, 21.958], [-2.519, -3.128, 21.957], [-8.379, -7.761, 21.956], [-5.6, -6.834, 21.958], [-2.822, -5.907, 21.96], [-5.152, -11.134, 23.339], [-10.4, -10.208, 23.338], [-7.62, -9.282, 23.339], [-4.84, -8.355, 23.341], [-1.448, -1.868, 23.339], [-6.696, -0.943, 23.339], [-3.917, -0.017, 23.338], [-1.753, -4.648, 23.341], [-7.006, -3.722, 23.341], [-4.229, -2.794, 23.34], [-10.09, -7.428, 23.341], [-7.311, -6.503, 23.342], [-4.533, -5.574, 23.342], [-11.469, -11.468, 24.739], [-8.689, -10.543, 24.742], [-5.91, -9.616, 24.743], [-3.13, -8.688, 24.741], [-7.764, -2.204, 24.742], [-4.985, -1.277, 24.745], [-2.206, -0.35, 24.742], [-8.073, -4.984, 24.745], [-5.294, -4.056, 24.743], [-2.515, -3.129, 24.74], [-8.38, -7.763, 24.741], [-5.6, -6.836, 24.742], [-2.822, -5.91, 24.742], [-5.149, -11.134, 26.141], [-10.4, -10.206, 26.14], [-7.621, -9.28, 26.141], [-4.842, -8.354, 26.143], [-1.443, -1.869, 26.141], [-6.693, -0.942, 26.14], [-3.913, -0.016, 26.139], [-1.754, -4.648, 26.142], [-7.001, -3.722, 26.141], [-4.221, -2.797, 26.142], [-10.09, -7.428, 26.143], [-7.311, -6.503, 26.143], [-4.532, -5.575, 26.144], [-11.467, -11.466, 27.524], [-8.689, -10.539, 27.522], [-5.911, -9.614, 27.526], [-3.132, -8.686, 27.524], [-7.759, -2.201, 27.523], [-4.98, -1.275, 27.524], [-2.201, -0.349, 27.526], [-8.071, -4.98, 27.524], [-5.29, -4.054, 27.527], [-2.509, -3.127, 27.527], [-8.382, -7.76, 27.526], [-5.602, -6.833, 27.526], [-2.822, -5.907, 27.526], [-5.125, -11.129, 28.319], [-10.378, -10.201, 28.318], [-7.6, -9.275, 28.319], [-4.824, -8.349, 28.318], [-1.415, -1.865, 28.318], [-6.666, -0.937, 28.315], [-3.888, -0.011, 28.315], [-1.73, -4.646, 28.318], [-6.978, -3.719, 28.317], [-4.196, -2.793, 28.318], [-10.073, -7.424, 28.319], [-7.292, -6.497, 28.32], [-4.51, -5.571, 28.322], [-11.443, -11.46, 29.694], [-8.668, -10.534, 29.691], [-5.892, -9.609, 29.701], [-3.12, -8.679, 29.698], [-7.73, -2.198, 29.695], [-4.953, -1.272, 29.696], [-2.177, -0.345, 29.699], [-8.052, -4.975, 29.699], [-5.268, -4.05, 29.7], [-2.483, -3.125, 29.7], [-8.368, -7.753, 29.7], [-5.584, -6.828, 29.699], [-2.801, -5.904, 29.701], [-5.122, -11.126, 31.101], [-10.378, -10.192, 31.097], [-7.602, -9.271, 31.098], [-4.828, -8.346, 31.106], [-1.409, -1.868, 31.101], [-6.647, -0.937, 31.091], [-3.881, -0.012, 31.095], [-1.724, -4.642, 31.102], [-6.975, -3.722, 31.099], [-4.186, -2.788, 31.099], [-10.081, -7.43, 31.107], [-7.3, -6.49, 31.102], [-4.512, -5.572, 31.107], [-11.431, -11.465, 32.49], [-8.667, -10.54, 32.478], [-5.895, -9.608, 32.512], [-3.131, -8.678, 32.508], [-7.715, -2.195, 32.492], [-4.936, -1.275, 32.502], [-2.169, -0.347, 32.502], [-8.054, -4.973, 32.504], [-5.261, -4.04, 32.505], [-2.478, -3.126, 32.507], [-8.376, -7.75, 32.508], [-5.6, -6.828, 32.498], [-2.794, -5.902, 32.51]]}}, {"contact_face": "(0001)", "contact_strains_percent": [-2.4, -6.1], "area_angstrom2": 80.6, "formula": "Al20As47B132Ga20Ru96", "electron_barrier_eV": 0.78, "hole_barrier_eV": 0.96, "interface_energy_J_per_m2": 1.32, "k_mesh": [6, 2, 1], "largest_force_eV_per_angstrom": 0.106, "relaxation_settled": true, "thickest_mixed_layer_angstrom": 0.0, "contact_atoms": 228, "contact_atoms_over_3.6_angstrom_from_the_semiconductors": 198, "structure_from_the_learned_potential": {"lattice_angstrom": [[4.015, 4.015, 0.0], [-12.044, 8.029, 0.0], [-0.167, -0.156, 50.139]], "species": ["B", "B", "B", "B", "B", "B", "B", "B", "B", "B", "B", "B", "B", "B", "B", "B", "B", "B", "B", "B", "B", "B", "B", "B", "Ru", "Ru", "Ru", "Ru", "Ru", "Ru", "Ru", "Ru", "Ru", "Ru", "Ru", "Ru", "As", "As", "As", "As", "As", "As", "Al", "Al", "Al", "Al", "Al", "As", "As", "As", "As", "As", "Ga", "Ga", "Ga", "Ga", "Ga", "As", "As", "As", "As", "As", "Al", "Al", "Al", "Al", "Al", "As", "As", "As", "As", "As", "Ga", "Ga", "Ga", "Ga", "Ga", "As", "As", "As", "As", "As", "Al", "Al", "Al", "Al", "Al", "As", "As", "As", "As", "As", "Ga", "Ga", "Ga", "Ga", "Ga", "As", "As", "As", "As", "As", "Al", "Al", "Al", "Al", "Al", "As", "As", "As", "As", "As", "Ga", "Ga", "Ga", "Ga", "Ga", "As", "As", "As", "As", "As", "As", "Ru", "Ru", "Ru", "Ru", "Ru", "Ru", "Ru", "Ru", "Ru", "Ru", "Ru", "Ru", "B", "B", "B", "B", "B", "B", "B", "B", "B", "B", "B", "B", "B", "B", "B", "B", "B", "B", "B", "B", "B", "B", "B", "B", "Ru", "Ru", "Ru", "Ru", "Ru", "Ru", "Ru", "Ru", "Ru", "Ru", "Ru", "Ru", "B", "B", "B", "B", "B", "B", "B", "B", "B", "B", "B", "B", "Ru", "Ru", "Ru", "Ru", "Ru", "Ru", "Ru", "Ru", "Ru", "Ru", "Ru", "Ru", "B", "B", "B", "B", "B", "B", "B", "B", "B", "B", "B", "B", "B", "B", "B", "B", "B", "B", "B", "B", "B", "B", "B", "B", "Ru", "Ru", "Ru", "Ru", "Ru", "Ru", "Ru", "Ru", "Ru", "Ru", "Ru", "Ru", "B", "B", "B", "B", "B", "B", "B", "B", "B", "B", "B", "B", "Ru", "Ru", "Ru", "Ru", "Ru", "Ru", "Ru", "Ru", "Ru", "Ru", "Ru", "Ru", "B", "B", "B", "B", "B", "B", "B", "B", "B", "B", "B", "B", "B", "B", "B", "B", "B", "B", "B", "B", "B", "B", "B", "B", "Ru", "Ru", "Ru", "Ru", "Ru", "Ru", "Ru", "Ru", "Ru", "Ru", "Ru", "Ru", "B", "B", "B", "B", "B", "B", "B", "B", "B", "B", "B", "B", "Ru", "Ru", "Ru", "Ru", "Ru", "Ru", "Ru", "Ru", "Ru", "Ru", "Ru", "Ru"], "cartesian_positions_angstrom": [[-1.741, 3.919, -15.66], [-10.453, 8.613, -15.63], [0.28, 5.933, -15.644], [-8.421, 10.591, -15.618], [-1.056, 1.26, -15.64], [0.934, 3.237, -15.636], [-2.416, 6.587, -15.619], [-5.087, 7.246, -15.597], [-7.102, 5.266, -15.588], [-5.752, 9.936, -15.583], [-4.416, 4.588, -15.604], [-7.777, 7.922, -15.565], [2.478, 3.718, -14.87], [-0.198, 4.376, -14.871], [-2.198, 2.378, -14.866], [-6.894, 11.081, -14.831], [-0.861, 7.05, -14.842], [-3.561, 7.723, -14.818], [-2.886, 5.055, -14.838], [-6.242, 8.388, -14.801], [-8.903, 9.062, -14.811], [-5.542, 5.714, -14.797], [0.476, 1.719, -14.828], [-8.225, 6.389, -14.768], [-1.761, 3.921, -13.526], [-10.443, 8.583, -13.502], [-8.458, 10.64, -13.502], [-2.41, 6.612, -13.499], [-1.087, 1.212, -13.515], [0.259, 5.9, -13.512], [-5.106, 7.278, -13.472], [-5.793, 9.925, -13.467], [-7.073, 5.208, -13.463], [0.954, 3.281, -13.475], [-4.419, 4.534, -13.437], [-7.787, 7.939, -13.378], [-0.206, 4.4, -11.534], [-6.018, 4.104, -11.381], [2.497, 3.837, -11.391], [-6.161, 8.069, -11.364], [-9.542, 7.959, -11.324], [-2.874, 4.01, -11.298], [-2.115, 1.934, -10.051], [-2.079, 6.034, -9.97], [-6.059, 6.077, -9.93], [-5.978, 10.034, -9.916], [-9.904, 9.941, -9.924], [-0.008, 2.011, -8.654], [-0.043, 5.998, -8.52], [-4.05, 6.076, -8.511], [-8.018, 5.997, -8.477], [-7.967, 10.056, -8.468], [-0.015, 3.986, -7.128], [-4.017, 4.018, -7.116], [-0.002, 0.054, -7.112], [-8.015, 8.03, -7.074], [-4.011, 8.028, -7.043], [-10.04, 8.041, -5.676], [-1.99, 8.028, -5.662], [-6.022, 8.028, -5.646], [1.998, 4.016, -5.693], [-2.01, 4.005, -5.685], [-6.022, 10.037, -4.256], [-2.007, 6.022, -4.256], [-6.022, 6.022, -4.256], [-10.037, 10.037, -4.256], [-2.007, 2.007, -4.256], [-8.029, 6.022, -2.844], [0.0, 6.022, -2.844], [-4.015, 6.022, -2.844], [-8.029, 10.037, -2.844], [0.0, 2.007, -2.844], [-8.029, 8.029, -1.422], [-4.015, 4.015, -1.422], [-4.015, 8.029, -1.422], [0.0, 0.0, -1.422], [0.0, 4.015, -1.422], [-10.037, 8.029, 0.0], [-2.007, 8.029, 0.0], [-6.022, 8.029, 0.0], [2.007, 4.015, 0.0], [-2.007, 4.015, 0.0], [-6.022, 10.037, 1.411], [-2.007, 6.022, 1.411], [-6.022, 6.022, 1.411], [-10.037, 10.037, 1.411], [-2.007, 2.007, 1.411], [-8.029, 6.022, 2.822], [0.0, 6.022, 2.822], [-4.015, 6.022, 2.822], [-8.029, 10.037, 2.822], [0.0, 2.007, 2.822], [-8.029, 8.029, 4.245], [-4.015, 4.015, 4.245], [-4.015, 8.029, 4.245], [0.0, 0.0, 4.245], [0.0, 4.015, 4.245], [-10.049, 8.02, 5.677], [-2.005, 8.013, 5.672], [-6.019, 8.026, 5.651], [2.007, 4.016, 5.697], [-1.996, 4.016, 5.692], [-6.022, 6.021, 7.041], [-6.015, 10.014, 7.069], [1.959, 1.993, 7.09], [-2.001, 6.024, 7.109], [-1.977, 2.016, 7.114], [-8.048, 9.926, 8.444], [-8.005, 6.015, 8.475], [-4.061, 6.07, 8.489], [0.03, 6.064, 8.509], [0.005, 1.978, 8.613], [-7.925, 11.871, 9.877], [-4.064, 8.07, 9.926], [-4.054, 4.104, 9.948], [-8.026, 7.97, 9.949], [0.071, 4.075, 10.006], [-1.99, 4.814, 11.321], [-9.99, 7.577, 11.374], [2.204, 3.593, 11.419], [-2.104, 8.002, 11.424], [-6.049, 8.15, 11.415], [-2.414, 2.209, 11.588], [-5.928, 9.798, 13.406], [-2.521, 6.428, 13.487], [-1.266, 1.058, 13.524], [-7.209, 5.066, 13.503], [-5.264, 7.115, 13.516], [-7.91, 7.805, 13.515], [0.124, 5.765, 13.558], [-4.6, 4.418, 13.546], [0.799, 3.1, 13.563], [-8.626, 10.475, 13.545], [-1.909, 3.77, 13.568], [-10.582, 8.445, 13.551], [-8.39, 6.222, 14.808], [-3.7, 7.556, 14.847], [0.294, 1.539, 14.879], [-7.048, 10.917, 14.856], [-6.373, 8.255, 14.846], [-3.043, 4.897, 14.889], [-5.712, 5.572, 14.866], [-9.066, 8.912, 14.879], [-1.02, 6.886, 14.896], [-0.368, 4.211, 14.916], [-2.365, 2.209, 14.925], [2.309, 3.551, 14.918], [-5.906, 9.791, 15.608], [-7.922, 7.767, 15.629], [-7.267, 5.101, 15.633], [-2.574, 6.426, 15.656], [-4.574, 4.429, 15.666], [-8.576, 10.439, 15.663], [-5.233, 7.1, 15.646], [0.756, 3.071, 15.687], [-1.222, 1.08, 15.69], [0.096, 5.746, 15.695], [-10.611, 8.453, 15.681], [-1.906, 3.752, 15.713], [-7.036, 10.898, 17.102], [-8.382, 6.22, 17.08], [-9.044, 8.89, 17.107], [-6.371, 8.229, 17.078], [-3.697, 7.56, 17.098], [-1.027, 6.887, 17.119], [-2.365, 2.194, 17.141], [-5.71, 5.551, 17.1], [-3.036, 4.883, 17.128], [-0.355, 4.204, 17.149], [2.326, 3.532, 17.122], [0.315, 1.53, 17.142], [-5.913, 9.776, 18.531], [-7.263, 5.101, 18.534], [-7.918, 7.766, 18.53], [-5.253, 7.108, 18.532], [-2.58, 6.441, 18.551], [0.095, 5.767, 18.568], [-1.236, 1.072, 18.567], [-4.591, 4.431, 18.551], [-1.913, 3.757, 18.568], [0.776, 3.084, 18.569], [-8.587, 10.442, 18.548], [-10.596, 8.433, 18.552], [-7.043, 10.899, 19.982], [-8.384, 6.219, 19.971], [-9.05, 8.892, 19.983], [-6.376, 8.226, 19.971], [-3.704, 7.56, 19.979], [-1.029, 6.89, 19.992], [-2.365, 2.202, 20.002], [-5.712, 5.553, 19.98], [-3.037, 4.883, 19.993], [-0.358, 4.21, 20.004], [2.323, 3.538, 19.996], [0.315, 1.531, 20.0], [-5.921, 9.777, 21.436], [-7.264, 5.097, 21.437], [-7.928, 7.77, 21.436], [-5.256, 7.104, 21.437], [-2.583, 6.437, 21.444], [0.094, 5.766, 21.451], [-1.241, 1.079, 21.451], [-4.591, 4.43, 21.444], [-1.914, 3.759, 21.451], [0.767, 3.087, 21.452], [-8.597, 10.444, 21.444], [-10.604, 8.437, 21.444], [-7.059, 10.913, 22.202], [-8.4, 6.233, 22.196], [-9.066, 8.906, 22.202], [-6.393, 8.24, 22.196], [-3.72, 7.574, 22.201], [-1.044, 6.905, 22.208], [-2.38, 2.218, 22.214], [-5.727, 5.567, 22.201], [-3.052, 4.898, 22.209], [-0.372, 4.225, 22.215], [2.308, 3.553, 22.21], [0.3, 1.546, 22.212], [-5.938, 9.793, 23.657], [-7.279, 5.112, 23.658], [-7.945, 7.786, 23.657], [-5.272, 7.119, 23.658], [-2.597, 6.451, 23.662], [0.08, 5.781, 23.664], [-1.255, 1.094, 23.663], [-4.605, 4.444, 23.662], [-1.927, 3.773, 23.664], [0.752, 3.102, 23.663], [-8.613, 10.46, 23.66], [-10.621, 8.453, 23.66], [-7.058, 10.917, 25.092], [-8.4, 6.237, 25.092], [-9.065, 8.91, 25.092], [-6.392, 8.244, 25.092], [-3.719, 7.578, 25.093], [-1.043, 6.909, 25.093], [-2.378, 2.222, 25.094], [-5.727, 5.571, 25.093], [-3.05, 4.902, 25.093], [-0.37, 4.229, 25.094], [2.31, 3.557, 25.093], [0.302, 1.55, 25.093], [-5.936, 9.794, 26.531], [-7.277, 5.114, 26.531], [-7.943, 7.787, 26.531], [-5.27, 7.121, 26.531], [-2.595, 6.453, 26.529], [0.083, 5.783, 26.527], [-1.252, 1.096, 26.527], [-4.602, 4.446, 26.529], [-1.924, 3.776, 26.527], [0.755, 3.104, 26.527], [-8.611, 10.462, 26.529], [-10.618, 8.455, 26.529], [-7.056, 10.918, 27.987], [-8.398, 6.237, 27.993], [-9.063, 8.911, 27.987], [-6.39, 8.244, 27.993], [-3.717, 7.578, 27.989], [-1.04, 6.91, 27.983], [-2.375, 2.223, 27.976], [-5.724, 5.571, 27.989], [-3.048, 4.902, 27.982], [-0.368, 4.231, 27.977], [2.312, 3.558, 27.98], [0.304, 1.551, 27.979], [-5.918, 9.781, 28.753], [-7.26, 5.101, 28.753], [-7.925, 7.774, 28.753], [-5.253, 7.108, 28.753], [-2.578, 6.442, 28.747], [0.1, 5.772, 28.74], [-1.235, 1.085, 28.739], [-4.586, 4.434, 28.747], [-1.908, 3.765, 28.74], [0.773, 3.093, 28.74], [-8.593, 10.45, 28.746], [-10.6, 8.442, 28.746], [-7.042, 10.903, 30.206], [-8.383, 6.222, 30.216], [-9.049, 8.896, 30.207], [-6.376, 8.229, 30.217], [-3.702, 7.563, 30.21], [-1.026, 6.895, 30.199], [-2.36, 2.21, 30.187], [-5.71, 5.556, 30.211], [-3.033, 4.888, 30.198], [-0.353, 4.217, 30.189], [2.327, 3.544, 30.194], [0.319, 1.537, 30.191], [-5.917, 9.778, 31.653], [-7.265, 5.106, 31.651], [-7.925, 7.772, 31.653], [-5.257, 7.111, 31.653], [-2.581, 6.448, 31.637], [0.098, 5.777, 31.621], [-1.233, 1.082, 31.619], [-4.591, 4.437, 31.637], [-1.906, 3.77, 31.621], [0.778, 3.096, 31.621], [-8.592, 10.447, 31.637], [-10.598, 8.441, 31.634], [-7.043, 10.902, 33.083], [-8.39, 6.224, 33.107], [-9.052, 8.894, 33.086], [-6.384, 8.229, 33.111], [-3.706, 7.567, 33.091], [-1.029, 6.898, 33.074], [-2.36, 2.212, 33.043], [-5.716, 5.554, 33.093], [-3.039, 4.891, 33.065], [-0.35, 4.222, 33.054], [2.329, 3.546, 33.069], [0.315, 1.543, 33.049]]}, "structure_relaxed_in_r2scan": {"lattice_angstrom": [[4.015, 4.015, 0.0], [-12.044, 8.029, 0.0], [-0.154, -0.171, 50.028]], "species": ["B", "B", "B", "B", "B", "B", "B", "B", "B", "B", "B", "B", "B", "B", "B", "B", "B", "B", "B", "B", "B", "B", "B", "B", "Ru", "Ru", "Ru", "Ru", "Ru", "Ru", "Ru", "Ru", "Ru", "Ru", "Ru", "Ru", "As", "As", "As", "As", "As", "As", "Al", "Al", "Al", "Al", "Al", "As", "As", "As", "As", "As", "Ga", "Ga", "Ga", "Ga", "Ga", "As", "As", "As", "As", "As", "Al", "Al", "Al", "Al", "Al", "As", "As", "As", "As", "As", "Ga", "Ga", "Ga", "Ga", "Ga", "As", "As", "As", "As", "As", "Al", "Al", "Al", "Al", "Al", "As", "As", "As", "As", "As", "Ga", "Ga", "Ga", "Ga", "Ga", "As", "As", "As", "As", "As", "Al", "Al", "Al", "Al", "Al", "As", "As", "As", "As", "As", "Ga", "Ga", "Ga", "Ga", "Ga", "As", "As", "As", "As", "As", "As", "Ru", "Ru", "Ru", "Ru", "Ru", "Ru", "Ru", "Ru", "Ru", "Ru", "Ru", "Ru", "B", "B", "B", "B", "B", "B", "B", "B", "B", "B", "B", "B", "B", "B", "B", "B", "B", "B", "B", "B", "B", "B", "B", "B", "Ru", "Ru", "Ru", "Ru", "Ru", "Ru", "Ru", "Ru", "Ru", "Ru", "Ru", "Ru", "B", "B", "B", "B", "B", "B", "B", "B", "B", "B", "B", "B", "Ru", "Ru", "Ru", "Ru", "Ru", "Ru", "Ru", "Ru", "Ru", "Ru", "Ru", "Ru", "B", "B", "B", "B", "B", "B", "B", "B", "B", "B", "B", "B", "B", "B", "B", "B", "B", "B", "B", "B", "B", "B", "B", "B", "Ru", "Ru", "Ru", "Ru", "Ru", "Ru", "Ru", "Ru", "Ru", "Ru", "Ru", "Ru", "B", "B", "B", "B", "B", "B", "B", "B", "B", "B", "B", "B", "Ru", "Ru", "Ru", "Ru", "Ru", "Ru", "Ru", "Ru", "Ru", "Ru", "Ru", "Ru", "B", "B", "B", "B", "B", "B", "B", "B", "B", "B", "B", "B", "B", "B", "B", "B", "B", "B", "B", "B", "B", "B", "B", "B", "Ru", "Ru", "Ru", "Ru", "Ru", "Ru", "Ru", "Ru", "Ru", "Ru", "Ru", "Ru", "B", "B", "B", "B", "B", "B", "B", "B", "B", "B", "B", "B", "Ru", "Ru", "Ru", "Ru", "Ru", "Ru", "Ru", "Ru", "Ru", "Ru", "Ru", "Ru"], "cartesian_positions_angstrom": [[-1.757, 3.936, -15.638], [-10.457, 8.623, -15.632], [0.268, 5.943, -15.622], [-8.439, 10.608, -15.612], [-1.068, 1.28, -15.623], [0.92, 3.259, -15.619], [-2.425, 6.591, -15.607], [-5.105, 7.262, -15.611], [-7.108, 5.27, -15.597], [-5.765, 9.942, -15.576], [-4.43, 4.598, -15.598], [-7.791, 7.938, -15.563], [2.464, 3.744, -14.855], [-0.218, 4.393, -14.844], [-2.212, 2.392, -14.844], [-6.901, 11.088, -14.822], [-0.876, 7.059, -14.82], [-3.578, 7.729, -14.833], [-2.912, 5.069, -14.826], [-6.263, 8.401, -14.798], [-8.912, 9.084, -14.795], [-5.559, 5.732, -14.796], [0.473, 1.724, -14.829], [-8.231, 6.391, -14.769], [-1.786, 3.938, -13.487], [-10.45, 8.584, -13.491], [-8.466, 10.684, -13.49], [-2.428, 6.643, -13.481], [-1.074, 1.227, -13.49], [0.262, 5.929, -13.48], [-5.116, 7.318, -13.477], [-5.782, 9.941, -13.443], [-7.094, 5.202, -13.459], [0.948, 3.284, -13.447], [-4.471, 4.549, -13.428], [-7.829, 7.935, -13.347], [-0.217, 4.415, -11.531], [-6.046, 4.138, -11.388], [2.55, 3.818, -11.444], [-6.132, 7.991, -11.362], [-9.527, 7.994, -11.322], [-2.776, 3.956, -11.241], [-2.075, 1.905, -10.024], [-2.098, 6.05, -9.99], [-6.061, 6.054, -9.852], [-5.975, 10.015, -9.979], [-9.899, 9.958, -9.9], [0.004, 1.992, -8.625], [-0.054, 5.994, -8.53], [-4.033, 6.062, -8.479], [-8.054, 5.983, -8.467], [-7.939, 10.055, -8.475], [-0.022, 3.986, -7.127], [-4.009, 3.997, -7.11], [0.019, 0.036, -7.101], [-8.019, 8.025, -7.086], [-4.018, 8.024, -7.03], [-10.03, 8.041, -5.666], [-1.99, 8.029, -5.659], [-6.032, 8.024, -5.644], [2.002, 4.014, -5.696], [-2.009, 4.003, -5.675], [-6.022, 10.037, -4.256], [-2.007, 6.022, -4.256], [-6.022, 6.022, -4.256], [-10.037, 10.037, -4.256], [-2.007, 2.007, -4.256], [-8.029, 6.022, -2.844], [0.0, 6.022, -2.844], [-4.015, 6.022, -2.844], [-8.029, 10.037, -2.844], [0.0, 2.007, -2.844], [-8.029, 8.029, -1.422], [-4.015, 4.015, -1.422], [-4.015, 8.029, -1.422], [0.0, 0.0, -1.422], [0.0, 4.015, -1.422], [-10.037, 8.029, 0.0], [-2.007, 8.029, 0.0], [-6.022, 8.029, 0.0], [2.007, 4.015, 0.0], [-2.007, 4.015, 0.0], [-6.022, 10.037, 1.411], [-2.007, 6.022, 1.411], [-6.022, 6.022, 1.411], [-10.037, 10.037, 1.411], [-2.007, 2.007, 1.411], [-8.029, 6.022, 2.822], [0.0, 6.022, 2.822], [-4.015, 6.022, 2.822], [-8.029, 10.037, 2.822], [0.0, 2.007, 2.822], [-8.029, 8.029, 4.245], [-4.015, 4.015, 4.245], [-4.015, 8.029, 4.245], [0.0, 0.0, 4.245], [0.0, 4.015, 4.245], [-10.049, 8.014, 5.671], [-2.008, 8.015, 5.667], [-6.013, 8.036, 5.652], [2.009, 4.013, 5.704], [-1.991, 4.015, 5.681], [-6.016, 6.028, 7.044], [-6.011, 10.02, 7.097], [1.984, 1.975, 7.104], [-1.981, 6.02, 7.111], [-1.975, 2.025, 7.128], [-8.039, 9.901, 8.488], [-7.988, 6.06, 8.486], [-4.041, 6.047, 8.478], [0.036, 6.096, 8.529], [0.024, 1.967, 8.613], [-7.933, 11.873, 9.901], [-4.042, 8.073, 9.86], [-4.054, 4.129, 10.024], [-7.997, 7.967, 10.059], [0.097, 4.054, 9.996], [-1.906, 4.737, 11.32], [-10.017, 7.536, 11.411], [2.254, 3.493, 11.538], [-2.16, 8.037, 11.473], [-5.937, 8.14, 11.439], [-2.428, 2.193, 11.625], [-5.92, 9.829, 13.431], [-2.54, 6.479, 13.522], [-1.258, 1.064, 13.544], [-7.202, 5.088, 13.551], [-5.301, 7.132, 13.566], [-7.931, 7.794, 13.541], [0.102, 5.761, 13.576], [-4.626, 4.442, 13.571], [0.791, 3.087, 13.585], [-8.662, 10.477, 13.582], [-1.92, 3.791, 13.573], [-10.584, 8.444, 13.583], [-8.391, 6.22, 14.862], [-3.717, 7.568, 14.891], [0.296, 1.536, 14.925], [-7.067, 10.92, 14.891], [-6.385, 8.27, 14.894], [-3.051, 4.919, 14.917], [-5.714, 5.587, 14.925], [-9.074, 8.914, 14.92], [-1.029, 6.896, 14.914], [-0.377, 4.221, 14.938], [-2.378, 2.226, 14.939], [2.29, 3.559, 14.949], [-5.922, 9.8, 15.656], [-7.928, 7.773, 15.669], [-7.267, 5.101, 15.693], [-2.582, 6.437, 15.695], [-4.577, 4.433, 15.697], [-8.59, 10.447, 15.709], [-5.245, 7.112, 15.705], [0.74, 3.078, 15.718], [-1.239, 1.09, 15.715], [0.086, 5.755, 15.719], [-10.62, 8.449, 15.729], [-1.919, 3.764, 15.731], [-7.053, 10.909, 17.124], [-8.396, 6.234, 17.105], [-9.059, 8.903, 17.126], [-6.387, 8.243, 17.108], [-3.708, 7.572, 17.122], [-1.038, 6.903, 17.126], [-2.38, 2.213, 17.142], [-5.72, 5.566, 17.126], [-3.046, 4.896, 17.143], [-0.369, 4.222, 17.154], [2.306, 3.55, 17.132], [0.298, 1.544, 17.154], [-5.917, 9.775, 18.563], [-7.262, 5.097, 18.563], [-7.921, 7.766, 18.562], [-5.254, 7.104, 18.563], [-2.578, 6.432, 18.575], [0.095, 5.763, 18.581], [-1.243, 1.076, 18.583], [-4.584, 4.426, 18.575], [-1.914, 3.754, 18.58], [0.766, 3.084, 18.584], [-8.598, 10.444, 18.569], [-10.604, 8.435, 18.574], [-7.054, 10.912, 19.992], [-8.393, 6.232, 19.986], [-9.06, 8.906, 19.991], [-6.384, 8.24, 19.988], [-3.711, 7.572, 19.991], [-1.035, 6.903, 19.996], [-2.373, 2.216, 20.002], [-5.718, 5.565, 19.991], [-3.042, 4.895, 20.001], [-0.367, 4.224, 20.004], [2.312, 3.553, 19.998], [0.304, 1.545, 20.002], [-5.925, 9.784, 21.425], [-7.264, 5.101, 21.425], [-7.932, 7.777, 21.425], [-5.257, 7.109, 21.426], [-2.582, 6.441, 21.429], [0.094, 5.77, 21.432], [-1.243, 1.084, 21.431], [-4.589, 4.433, 21.43], [-1.913, 3.763, 21.434], [0.764, 3.092, 21.432], [-8.602, 10.451, 21.427], [-10.608, 8.444, 21.428], [-7.061, 10.92, 22.192], [-8.399, 6.237, 22.189], [-9.068, 8.912, 22.192], [-6.392, 8.244, 22.19], [-3.717, 7.577, 22.191], [-1.041, 6.907, 22.194], [-2.379, 2.222, 22.198], [-5.724, 5.569, 22.192], [-3.048, 4.9, 22.198], [-0.371, 4.229, 22.199], [2.306, 3.558, 22.196], [0.299, 1.551, 22.198], [-5.932, 9.789, 23.63], [-7.272, 5.107, 23.63], [-7.94, 7.781, 23.631], [-5.264, 7.114, 23.631], [-2.589, 6.446, 23.632], [0.089, 5.775, 23.634], [-1.248, 1.089, 23.633], [-4.596, 4.438, 23.632], [-1.918, 3.768, 23.635], [0.76, 3.097, 23.634], [-8.608, 10.457, 23.632], [-10.615, 8.449, 23.633], [-7.066, 10.926, 25.064], [-8.405, 6.244, 25.064], [-9.073, 8.92, 25.064], [-6.398, 8.252, 25.064], [-3.724, 7.584, 25.063], [-1.046, 6.915, 25.064], [-2.383, 2.23, 25.063], [-5.73, 5.577, 25.064], [-3.054, 4.908, 25.064], [-0.376, 4.237, 25.064], [2.302, 3.566, 25.064], [0.295, 1.559, 25.064], [-5.931, 9.788, 26.497], [-7.271, 5.106, 26.498], [-7.939, 7.781, 26.498], [-5.264, 7.113, 26.497], [-2.588, 6.445, 26.495], [0.09, 5.775, 26.494], [-1.246, 1.09, 26.494], [-4.596, 4.438, 26.495], [-1.917, 3.768, 26.493], [0.761, 3.097, 26.494], [-8.607, 10.456, 26.496], [-10.614, 8.449, 26.496], [-7.059, 10.919, 27.935], [-8.399, 6.235, 27.938], [-9.067, 8.912, 27.935], [-6.391, 8.243, 27.936], [-3.716, 7.575, 27.934], [-1.039, 6.906, 27.932], [-2.376, 2.222, 27.927], [-5.724, 5.568, 27.935], [-3.047, 4.899, 27.928], [-0.368, 4.23, 27.928], [2.31, 3.56, 27.931], [0.302, 1.552, 27.929], [-5.924, 9.782, 28.702], [-7.263, 5.099, 28.702], [-7.932, 7.774, 28.702], [-5.256, 7.107, 28.701], [-2.581, 6.439, 28.697], [0.098, 5.77, 28.694], [-1.239, 1.086, 28.695], [-4.588, 4.432, 28.696], [-1.91, 3.763, 28.692], [0.768, 3.093, 28.695], [-8.599, 10.451, 28.7], [-10.607, 8.443, 28.699], [-7.051, 10.911, 30.135], [-8.392, 6.229, 30.139], [-9.058, 8.905, 30.134], [-6.385, 8.236, 30.136], [-3.71, 7.569, 30.134], [-1.033, 6.901, 30.129], [-2.369, 2.218, 30.121], [-5.717, 5.562, 30.134], [-3.04, 4.893, 30.123], [-0.361, 4.225, 30.123], [2.318, 3.554, 30.127], [0.31, 1.548, 30.124], [-5.916, 9.767, 31.564], [-7.26, 5.093, 31.561], [-7.924, 7.764, 31.561], [-5.252, 7.1, 31.562], [-2.574, 6.429, 31.55], [0.103, 5.766, 31.545], [-1.232, 1.081, 31.541], [-4.582, 4.424, 31.55], [-1.901, 3.76, 31.544], [0.778, 3.09, 31.543], [-8.593, 10.442, 31.557], [-10.599, 8.436, 31.552], [-7.048, 10.908, 33.0], [-8.392, 6.23, 33.018], [-9.054, 8.901, 33.002], [-6.389, 8.234, 33.014], [-3.71, 7.569, 32.998], [-1.032, 6.901, 32.998], [-2.366, 2.218, 32.97], [-5.717, 5.556, 33.001], [-3.041, 4.893, 32.979], [-0.356, 4.228, 32.981], [2.322, 3.558, 32.991], [0.313, 1.552, 32.971]]}}], "notes_on_the_results": {"notes": ["in cells 1, 2 and 3 the two interfaces together are rich in the semiconductor's anions, as the search could choose among a face's endings and add atoms; a real contact with fewer to draw on could have another barrier", "the search could add or remove atoms at the chemical potentials given, as if from a reservoir, and the interface energy includes what that gained; had the two crystals been their only source, with pure elements left over or the alloy's proportions shifted, the same cells would give 1.90 J/m², or less if those elements reacted in turn", "along (001) this ordered alloy is a stack of pure planes, and the search tried only three of each face's four endings, so which parent compound's layer meets the contact, and a surplus of up to a plane, may come from that limit or from only a slight preference"]}, "run_times": ["structure search with the learned potential PET-MAD, 3 runs (300 to 350 atoms): 1,619 to 2,608 s each on 16 vCPUs (AMD EPYC).", "r²SCAN relaxation in our DFT code, 3 runs (300 to 350 atoms): 519 to 838 s each on 60 vCPUs (AMD EPYC, Intel Xeon).", "r²SCAN single point in our DFT code (300 atoms): 1,455 s on 60 vCPUs (Intel Xeon).", "r²SCAN single point in our DFT code, 2 runs (315 to 350 atoms): 288 to 323 s each on 60 vCPUs (AMD EPYC)."]}